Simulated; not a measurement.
{"material": "amorphous Zr₀.₇Ti₀.₃O₂ on Si", "family": "amorphous insulators on silicon, germanium and other cubic channels", "design": {"channel": "Si", "host": "Zr", "guest": "Ti", "share": 0.3, "nitrogen": 0}, "what": "one cell of amorphous Zr₀.₇Ti₀.₃O₂", "formula": "Ti10Zr23O66", "method": "Quenched from the melt with the learned potential PET-MAD, which also gave the vibrations, and relaxed with its cell in r²SCAN (our DFT code). The gap with vibrations is from one snapshot, so its difference from the gap at rest is noisy. A gap is at Γ. It passes over one filled level for every 20 anions, and up to as many empty ones that are spread over fewer than ten atoms. The optical permittivity is from r²SCAN in VASP.", "check_against_measurements": {"summary": "This method failed its check, against internal photoemission from one group on 12 channels and photoemission from seven groups on silicon. Between channels, a change in the insulator's conduction edge over the channel's valence edge was 0.68 eV off (root mean square), where 0.5 was allowed and predicting no change gives 0.70. A change of insulator was 0.69 eV off for electrons, against 0.64, and 0.87 for holes, against 0.92. Without silica, both were about twice as far off as predicting no change. Against internal photoemission, the conduction edges of insulators other than silica lay 0.5 eV too low on silicon, on average, and 0.5 eV too high on germanium. Barriers for holes were 0.7 eV too high on average, and Al₂O₃'s and HfO₂'s on silicon 0.9 to 2.3 eV too high. Nine of the alloy channels weren't compared, SiGe among them. The channel's gap, which the barrier for electrons subtracts, is unchecked, as are the density, the permittivity and the bonds.", "properties": {}}, "caveats": ["By our own rule, a cell is partly crystallised if its cations' strongest Bragg peak is over half a perfect crystal's. Glassy ones have 0.15 to 0.4 of it, and some lie between.", "The hybrid's gaps of these glasses can miss those of real films by about 2 eV either way. Silica's is 9.9 eV against a measured 8.9 (Afanas'ev and Stesmans, 2000)."], "quench_ps": 13.8, "partly_crystallised": false, "density_g_cm3": 4.837, "optical_permittivity_zz": 4.619, "gap_ev": {"r2scan": 3.453, "hse06": 4.631, "dielectric_dependent_pbe0": 5.077, "dielectric_dependent_pbe0_with_vibrations": 5.157}, "cations": {"Ti": {"anions_around": 5.8, "median_bond_angstrom": 1.925}, "Zr": {"anions_around": 6.435, "median_bond_angstrom": 2.132}}, "largest_force_left_ev_angstrom": 0.023, "structure_from_learned_potential": {"lattice_angstrom": [[10.753, 0.0, 0.0], [0.0, 10.753, 0.0], [0.0, 0.0, 10.753]], "sites_fractional": [["Ti", 0.4835, 0.9908, 0.649], ["Ti", 0.2186, 0.1287, 0.4722], ["Ti", 0.6959, 0.4465, 0.4828], ["Zr", 0.3347, 0.8369, 0.8838], ["Zr", 0.4266, 0.3327, 0.5965], ["O", 0.3705, 0.672, 0.4853], ["O", 0.9983, 0.1795, 0.3487], ["Zr", 0.5143, 0.6311, 0.3769], ["O", 0.8388, 0.3374, 0.4421], ["O", 0.4217, 0.0081, 0.811], ["O", 0.5394, 0.5135, 0.5373], ["O", 0.1707, 0.7848, 0.9721], ["O", 0.0278, 0.2204, 0.9437], ["Ti", 0.3027, 0.1101, 0.1062], ["O", 0.931, 0.8429, 0.6951], ["O", 0.9676, 0.9094, 0.9806], ["O", 0.5924, 0.9824, 0.1358], ["O", 0.5304, 0.1674, 0.6445], ["Zr", 0.9603, 0.7048, 0.5303], ["O", 0.722, 0.1774, 0.8979], ["O", 0.5935, 0.7956, 0.3291], ["O", 0.5782, 0.2929, 0.4479], ["Ti", 0.0505, 0.8331, 0.8522], ["O", 0.329, 0.4929, 0.6457], ["Zr", 0.7229, 0.7852, 0.7317], ["O", 0.9352, 0.9242, 0.4454], ["Zr", 0.0711, 0.2829, 0.1213], ["Zr", 0.8859, 0.0856, 0.9542], ["O", 0.7495, 0.9465, 0.9552], ["O", 0.4468, 0.5399, 0.2357], ["O", 0.9508, 0.6427, 0.3631], ["O", 0.0833, 0.8453, 0.2071], ["O", 0.7363, 0.4629, 0.9802], ["O", 0.9091, 0.6499, 0.0983], ["O", 0.83, 0.8955, 0.2306], ["Zr", 0.9309, 0.3962, 0.6158], ["Zr", 0.1375, 0.1664, 0.7907], ["O", 0.1331, 0.7812, 0.5287], ["O", 0.3344, 0.9373, 0.0715], ["O", 0.7292, 0.3155, 0.6393], ["Zr", 0.6964, 0.3475, 0.8274], ["O", 0.2608, 0.1409, 0.9299], ["O", 0.2776, 0.2984, 0.0886], ["O", 0.4896, 0.1677, 0.0237], ["Zr", 0.5788, 0.0211, 0.9267], ["Zr", 0.18, 0.5176, 0.7566], ["Zr", 0.2854, 0.8491, 0.4646], ["O", 0.2701, 0.4579, 0.9123], ["Zr", 0.7981, 0.7991, 0.069], ["O", 0.1841, 0.6295, 0.1833], ["O", 0.0458, 0.4608, 0.0248], ["Zr", 0.3007, 0.494, 0.1107], ["O", 0.6363, 0.9474, 0.7387], ["O", 0.335, 0.0283, 0.5423], ["O", 0.2992, 0.2767, 0.4738], ["O", 0.3086, 0.2564, 0.7333], ["O", 0.6467, 0.6888, 0.1132], ["Zr", 0.5701, 0.1522, 0.2163], ["Zr", 0.6244, 0.4812, 0.133], ["O", 0.1558, 0.4148, 0.2372], ["O", 0.4136, 0.8327, 0.6301], ["O", 0.5216, 0.8423, 0.946], ["O", 0.5187, 0.368, 0.7886], ["O", 0.047, 0.6464, 0.8244], ["O", 0.8652, 0.4351, 0.787], ["Ti", 0.4267, 0.647, 0.6545], ["Zr", 0.0028, 0.9975, 0.2691], ["Zr", 0.7333, 0.9082, 0.4024], ["O", 0.9172, 0.3781, 0.2061], ["O", 0.0957, 0.115, 0.5942], ["O", 0.0471, 0.5431, 0.5973], ["O", 0.6751, 0.5249, 0.3324], ["O", 0.9026, 0.1345, 0.1412], ["O", 0.3093, 0.6781, 0.7797], ["O", 0.8076, 0.7121, 0.8844], ["O", 0.0834, 0.3451, 0.7249], ["O", 0.593, 0.0007, 0.4986], ["O", 0.4792, 0.4269, 0.0367], ["Zr", 0.9129, 0.5506, 0.9311], ["Ti", 0.8512, 0.2459, 0.2955], ["Ti", 0.2229, 0.7912, 0.1413], ["Zr", 0.0169, 0.5477, 0.2213], ["O", 0.5793, 0.669, 0.7238], ["O", 0.1434, 0.1022, 0.1579], ["O", 0.8155, 0.0854, 0.5793], ["O", 0.1764, 0.9943, 0.3753], ["O", 0.6738, 0.3059, 0.1923], ["O", 0.3937, 0.1323, 0.2546], ["Zr", 0.4963, 0.8122, 0.1405], ["Ti", 0.9525, 0.0048, 0.6115], ["O", 0.174, 0.9292, 0.7917], ["Ti", 0.6625, 0.1681, 0.5316], ["O", 0.7596, 0.7814, 0.5406], ["Zr", 0.381, 0.2987, 0.9099], ["O", 0.8101, 0.5431, 0.5671], ["O", 0.3504, 0.8066, 0.2796], ["O", 0.7247, 0.1133, 0.3434], ["O", 0.9633, 0.0697, 0.7794], ["O", 0.3698, 0.6962, 0.0514]]}, "structure_after_r2scan": {"lattice_angstrom": [[10.911, -0.41, -0.326], [-0.41, 10.612, -0.036], [-0.326, -0.036, 10.797]], "sites_fractional": [["Ti", 0.4883, 0.0019, 0.6572], ["Ti", 0.2139, 0.1249, 0.4791], ["Ti", 0.701, 0.4331, 0.4693], ["Zr", 0.3192, 0.8571, 0.8823], ["Zr", 0.4183, 0.3402, 0.6119], ["O", 0.4007, 0.6871, 0.488], ["O", 0.0011, 0.163, 0.3635], ["Zr", 0.5485, 0.6431, 0.4002], ["O", 0.8458, 0.3276, 0.4423], ["O", 0.4291, 0.0284, 0.8143], ["O", 0.553, 0.4828, 0.5288], ["O", 0.1573, 0.7885, 0.9689], ["O", 0.0342, 0.2145, 0.9434], ["Ti", 0.3016, 0.1175, 0.1127], ["O", 0.9221, 0.8287, 0.6813], ["O", 0.9633, 0.9126, 0.9751], ["O", 0.5795, 0.9898, 0.1398], ["O", 0.5305, 0.1781, 0.6337], ["Zr", 0.9754, 0.6924, 0.5285], ["O", 0.7216, 0.1714, 0.8972], ["O", 0.598, 0.8061, 0.3155], ["O", 0.5951, 0.2715, 0.4113], ["Ti", 0.0364, 0.8279, 0.8517], ["O", 0.3274, 0.5028, 0.6513], ["Zr", 0.7166, 0.7845, 0.7215], ["O", 0.935, 0.8997, 0.4503], ["Zr", 0.0797, 0.2847, 0.1199], ["Zr", 0.8838, 0.083, 0.949], ["O", 0.7418, 0.9444, 0.9738], ["O", 0.4585, 0.5871, 0.2422], ["O", 0.9571, 0.6294, 0.3619], ["O", 0.071, 0.8353, 0.1935], ["O", 0.7305, 0.4591, 0.9676], ["O", 0.8921, 0.6301, 0.1026], ["O", 0.8312, 0.8939, 0.2325], ["Zr", 0.9293, 0.3888, 0.6184], ["Zr", 0.1334, 0.1625, 0.7926], ["O", 0.1487, 0.7684, 0.5211], ["O", 0.3252, 0.9448, 0.0644], ["O", 0.7323, 0.3034, 0.6304], ["Zr", 0.6942, 0.3353, 0.8176], ["O", 0.2608, 0.1412, 0.9298], ["O", 0.2814, 0.3009, 0.0926], ["O", 0.4922, 0.1797, 0.0302], ["Zr", 0.5769, 0.0254, 0.9461], ["Zr", 0.1793, 0.5193, 0.7655], ["Zr", 0.2947, 0.8531, 0.459], ["O", 0.273, 0.4595, 0.9184], ["Zr", 0.8075, 0.7955, 0.0693], ["O", 0.1932, 0.6387, 0.1973], ["O", 0.0419, 0.4648, 0.0252], ["Zr", 0.3107, 0.5096, 0.122], ["O", 0.6329, 0.9431, 0.7423], ["O", 0.335, 0.0339, 0.5435], ["O", 0.2981, 0.278, 0.4759], ["O", 0.3021, 0.262, 0.7373], ["O", 0.6476, 0.6956, 0.0997], ["Zr", 0.5733, 0.1657, 0.224], ["Zr", 0.6424, 0.4918, 0.1276], ["O", 0.1713, 0.4222, 0.233], ["O", 0.3922, 0.8458, 0.6475], ["O", 0.5008, 0.8458, 0.948], ["O", 0.5187, 0.3685, 0.7971], ["O", 0.0391, 0.6399, 0.8166], ["O", 0.8675, 0.4191, 0.7909], ["Ti", 0.4111, 0.6661, 0.6646], ["Zr", 0.0092, 0.9898, 0.2646], ["Zr", 0.7395, 0.9152, 0.4025], ["O", 0.9405, 0.3697, 0.2178], ["O", 0.0965, 0.1035, 0.5981], ["O", 0.0566, 0.5346, 0.5969], ["O", 0.6842, 0.5289, 0.3306], ["O", 0.9119, 0.1335, 0.1393], ["O", 0.2941, 0.688, 0.7861], ["O", 0.8162, 0.7161, 0.8765], ["O", 0.0793, 0.3381, 0.7269], ["O", 0.5817, 0.9989, 0.4967], ["O", 0.4807, 0.4395, 0.0543], ["Zr", 0.9095, 0.549, 0.9279], ["Ti", 0.8671, 0.2343, 0.2973], ["Ti", 0.2192, 0.8022, 0.1418], ["Zr", 0.0266, 0.551, 0.2187], ["O", 0.5664, 0.6662, 0.7268], ["O", 0.1442, 0.1032, 0.1627], ["O", 0.8073, 0.0565, 0.5579], ["O", 0.1731, 0.9875, 0.3765], ["O", 0.6887, 0.3144, 0.1853], ["O", 0.3967, 0.1374, 0.2559], ["Zr", 0.4938, 0.8037, 0.142], ["Ti", 0.9493, 0.9952, 0.6076], ["O", 0.1548, 0.9358, 0.7887], ["Ti", 0.6615, 0.1614, 0.5197], ["O", 0.7095, 0.7685, 0.5306], ["Zr", 0.3824, 0.3047, 0.92], ["O", 0.8196, 0.5379, 0.5653], ["O", 0.3454, 0.8341, 0.2753], ["O", 0.7298, 0.1052, 0.3345], ["O", 0.9469, 0.0671, 0.771], ["O", 0.3495, 0.6995, 0.0517]]}, "run_times": ["r²SCAN and HSE06 on the channel's crystal in our DFT code (8 atoms): 26 s on 16 vCPUs (Intel Xeon).", "melt, quench and vibrations of the glass with PET-MAD, 6 runs (99 atoms): 1,515 to 1,631 s each on 4 vCPUs (AMD EPYC).", "r²SCAN relaxation of the glass in our DFT code, 6 runs (99 atoms): 95 to 451 s each on 16 vCPUs (AMD EPYC, Intel Xeon).", "levels of the glass in our DFT code, once with HSE06 and twice with dielectric-dependent PBE0, 6 runs (99 atoms): 178 to 382 s each on 16 vCPUs (AMD EPYC, Intel Xeon).", "melt and quench of the insulator on the channel with PET-MAD, 10 runs (215 atoms): 474 to 1,211 s each on 16 vCPUs (AMD EPYC, Intel Xeon).", "r²SCAN relaxation of the stack in our DFT code, 10 runs (215 atoms): 147 to 498 s each on 16 vCPUs (AMD EPYC, Intel Xeon)."]}